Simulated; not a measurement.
{"formula": "BaY2O4", "space_group": "Fd-3m", "property": "lattice thermal conductivity", "of": {"temperature_K": 300}, "method": {"name": "the phonons' Boltzmann equation with three-phonon, four-phonon and isotope scattering, and wave-like tunnelling between branches, on forces from r²SCAN", "program": "The DFT code, phono3py 4.13 and FourPhonon 1.3, with our own scripts for the force constants", "known_error": "In our test of r²SCAN near 300 K on 44 crystals that are bonded in three dimensions, it lay typically 13% above single crystals' measured values and 50% above polycrystals', and one in ten was off by a factor of 2."}, "notes": ["The crystal is taken as perfectly ordered, and any mixing of its elements on one kind of site, as in a solid solution, would usually lower the conductivity, and greatly if their masses differ widely.", "The conductivity is a mean over directions, for the perfect lattice as it is at 0 K, whether or not that survives to this temperature.", "The force constants were fitted to the forces in 44 randomly displaced supercells, with Born charges found by perturbation theory with r²SCAN.", "The strongest bonds set the cubic forces' share, which says little of a loosely held atom.", "The carriers' medians are weighted by the heat that each mode carries, and that of the free path needn't be the product of the other two. These medians follow whichever modes still carry the heat, so more scattering can raise them.", "Branches are counted from the lowest at each wavevector.", "The phonons' mesh has 729 wavevectors, and a listed mode's share of the heat is that of all its equivalent wavevectors together. The modes nearest Γ also stand for the longer waves that the mesh misses, so their shares, and those of the lowest frequencies, depend on the mesh.", "Tunnelling between branches is in the conductivity, and is left out of the shares of the heat and of the medians.", "The grains' walls are taken to scatter every phonon.", "Wavevectors q are in the reciprocal axes of the conventional cell.", "The remaining notes are on the crystal's structure and ground state.", "The gap in r²SCAN is typically 20 to 30% too narrow, by our tests."], "caution": "The crystal's structure or ground state is in some doubt; see the notes after the results.", "structure": {"origin_choice": 2, "cell": {"a": 9.956}, "sites": [["Ba", "8a", 0.125, 0.125, 0.125], ["Y", "16d", 0.5, 0.5, 0.5], ["O", "32e", 0.2706, 0.2706, 0.2706]], "relaxed_in": "r²SCAN", "starting_structure": "a calculated one from the Open Quantum Materials Database"}, "values": {"conductivity_W_per_m_K": 8.9, "isotopically_pure_conductivity_W_per_m_K": 8.9, "conductivity_in_100_nm_grains_W_per_m_K": 5.4, "frequency_below_which_heat_is_carried_in_100_nm_grains_cm-1": {"50%": 72, "90%": 173}, "percent_of_heat_by_the_lowest_three_branches_in_100_nm_grains": 57, "lattice_thermal_diffusivity_mm2_per_s": 4.5, "isochoric_heat_capacity_MJ_per_m3_K": 1.98, "heat_carriers": {"median_free_path_nm": 61, "median_speed_km_per_s": 2.6, "median_lifetime_ps": 20, "percent_of_heat_capacity_that_carries_half_the_heat": 1.2}, "frequency_below_which_heat_is_carried_cm-1": {"50%": 56, "90%": 152}, "percent_of_heat_by_frequency_cm-1": {"0 to 20": 8, "20 to 40": 29, "40 to 60": 19, "60 to 80": 15, "80 to 100": 5, "100 to 120": 3, "120 to 140": 6, "140 to 160": 7, "160 to 180": 3, "180 to 200": 1, "over 200": 5}, "percent_of_heat_by_branch": {"1": 24, "2": 28, "3": 21, "4": 2, "5": 1, "6": 1, "7 to 42": 23}, "modes_that_carry_the_most_heat": [{"branch": 3, "at": "q = (1/9, 1/9, 1/9)", "equivalent_wavevectors": 8, "frequency_cm-1": 38, "speed_km_per_s": 5.7, "lifetime_ps": 50, "percent_of_heat": 6.6}, {"branch": 3, "at": "q = (1/3, 1/9, 1/9)", "equivalent_wavevectors": 24, "frequency_cm-1": 66, "speed_km_per_s": 4.8, "lifetime_ps": 20, "percent_of_heat": 4.1}, {"branch": 1, "at": "q = (1/9, 1/9, 1/9)", "equivalent_wavevectors": 8, "frequency_cm-1": 15, "speed_km_per_s": 2.3, "lifetime_ps": 180, "percent_of_heat": 4.0}, {"branch": 2, "at": "q = (1/9, 1/9, 1/9)", "equivalent_wavevectors": 8, "frequency_cm-1": 15, "speed_km_per_s": 2.3, "lifetime_ps": 180, "percent_of_heat": 4.0}, {"branch": 3, "at": "q = (2/9, 0, 0)", "equivalent_wavevectors": 6, "frequency_cm-1": 39, "speed_km_per_s": 5.1, "lifetime_ps": 54, "percent_of_heat": 4.0}, {"branch": 1, "at": "q = (1/3, 1/9, 1/9)", "equivalent_wavevectors": 24, "frequency_cm-1": 32, "speed_km_per_s": 3.0, "lifetime_ps": 38, "percent_of_heat": 2.9}, {"branch": 1, "at": "q = (2/9, 0, 0)", "equivalent_wavevectors": 6, "frequency_cm-1": 23, "speed_km_per_s": 3.0, "lifetime_ps": 120, "percent_of_heat": 2.9}, {"branch": 2, "at": "q = (2/9, 0, 0)", "equivalent_wavevectors": 6, "frequency_cm-1": 23, "speed_km_per_s": 3.0, "lifetime_ps": 120, "percent_of_heat": 2.9}], "heat_capacity_weighted_anharmonic_linewidth_percent_of_frequency": 2.0, "cubic_forces_at_classical_thermal_displacements_percent_of_harmonic": 15, "four_phonon_percent_of_heat_carrying_phonons_scattering": 3, "tunnelling_percent_of_conductivity": 6}, "measured": ["Measured on BaY2O4 (Pnma): thermal conductivity 3.9 W/(m K) (polycrystal, 88% dense, 298 K, laser flash with Neumann-Kopp heat capacity).", "Measured on BaY2O4 (orthorhombic, Pnma): thermal conductivity 3.1 W/(m K) (298 K)."], "ground_state": {"method": "r²SCAN", "program": "dft", "energy_above_hull_meV_per_atom": 31, "magnetic_order": "none"}, "notes_on_the_results": {"notes": ["The conductivity would be 3% higher without four-phonon scattering, and 1% lower in the relaxation-time approximation.", "Our own correction for the longest sound waves, which phono3py's mesh samples poorly, gives 11% of the conductivity.", "Tunnelling isn't calculated again for the mean values without four-phonon scattering, with one isotope of each element and in grains, but is held at 0.56 W/(m K).", "By the fitted force constants, the lowest optical mode at Γ is 110 cm⁻¹, with 90% of its kinetic energy on Y and 10% on O; and the lowest mode of the waves that double the cell, at L, is 54 cm⁻¹, moving the atoms mostly across the wavevector, with 48% of its kinetic energy on Y, 34% on Ba and 18% on O.", "A separate calculation of its harmonic spectrum, by frozen waves, found no imaginary mode at its own wavevectors.", "The remaining notes are on the crystal's structure and ground state.", "The crystal lies 31 meV per atom above another structure of this formula, one from the Materials Project in space group Pnma."]}, "run_times": {"this_property": ["Drawing of randomly displaced supercells: 1 s on 4 vCPUs (Intel Xeon).", "r²SCAN single point, 34 runs: from 14 s (56 atoms, 2 k-points) to 25 s (56 atoms, 4 k-points) on 4 vCPUs (AMD EPYC), summing to 11 min.", "r²SCAN single point, 14 runs: from 8 s (70 atoms, 4 k-points) to 22 s (70 atoms, 2×2×2 k-mesh) on 16 vCPUs (AMD EPYC), summing to 2.9 min.", "r²SCAN DFPT permittivity and Born charges with their ground state (14 atoms, 4×4×4 k-mesh, further k-points of its own for the field's response): 12 s on 16 vCPUs (AMD EPYC).", "phono3py and FourPhonon, phonon Boltzmann transport with three-phonon scattering and randomly sampled four-phonon processes, after a fit of force constants to given forces (14 atoms, 729 three-phonon q-points): 81 s on 16 vCPUs (AMD EPYC).", "Together these used 1.9 vCPU-hours."]}}